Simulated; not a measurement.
{"material": "amorphous Al₅₁Ba₂₇Si₁₆Hf₆ oxynitride with 36% N", "family": "amorphous high-κ oxides", "design": {"base": "Al", "second": "Ba", "second_percent": 27, "third": "Hf", "third_percent": 6, "fourth": "Si", "fourth_percent": 16, "nitrogen": 36}, "nominal_atomic_percent": {"Al": 22.67, "Ba": 12.0, "Hf": 2.67, "N": 20.0, "O": 35.56, "Si": 7.11}, "method": "The learned potential PET-MAD-S 1.6 cooled 6 melts of about 99 atoms (starting temperature 3700 to 4300 K) at 80 to 94 K/ps, with its pressure corrected to DFT's, to 45% of their starting temperature, and then to 300 K in a few ps. r²SCAN+rVV10 then relaxed each glass's atoms and volume at 0 K. Springs kept the hot anions from pairing. So fast a quench leaves more disorder than a real glass has, and the composition may really crystallise or unmix. VASP then calculated the cells in r²SCAN+rVV10 at one k-point, without spin. A cell counts as relaxed if no force is over 0.15 eV/Å. A learned potential proposes how the ions follow a strain or a field, and directions in which it slides are pinned. That can leave one cell's modulus a fifth too high. The moduli are Voigt's averages, an upper bound. Neighbours are counted within 1.32 times the cation's usual distance to its three nearest anions, and their means are over the cations. The mean bond length averages each kind of bond's median. The formation energy is from the elements' crystals and molecules, whose runs had their own cutoff and k-meshes, with no correction. The electrons' responses are plain r²SCAN's. The spectrum is of independent electrons on a finer mesh, with the empty bands raised by HSE06's shift. Tauc's line is fitted where α is 30,000 to 200,000 per cm, and no gap is given where it ends well below the cells' lowest transitions. The index is at 633 nm, from ε∞ in a finite field, with that spectrum's dispersion.", "check_against_measurements": {"summary": "Against measurements on dense films and bulk glasses of oxides and oxynitrides, this method's mean error, and its root-mean-square error in a change, were: density 1% low and 5% (45 cases); Young's modulus 18% low and 21% (29 cases); index 1% high and 3% (34 cases); dielectric constant κ 3% low and 37% (76 cases); Tauc gap 13% low and 23% (31 cases, and 1 with no value). Over amorphous materials of all sorts, they were 1% high and 2% for 50 bond lengths, and 1% high and 13% for 53 coordination numbers. No formation energy or thermal conductivity was compared.", "properties": {"density": {"bar": "met", "least_change_taken_as_resolved": "12%"}, "Young's modulus": {"bar": "missed, with an error in a change of 21% (23% among films), against a bar of 11% and 64% for predicting no change", "least_change_taken_as_resolved": "26%"}, "refractive index": {"bar": "missed, with an error in a change of 4.1% among films, against a bar of 3.5% and 19% for predicting no change", "least_change_taken_as_resolved": "7%"}, "dielectric constant κ": {"bar": "missed, with an error in a change of 37% (45% among films), against a bar of 15% and 90% for predicting no change", "least_change_taken_as_resolved": "57%"}, "Tauc gap": {"bar": "missed, with an error in a change of 23%, against a bar of 9% and 39% for predicting no change", "least_change_taken_as_resolved": "26%"}, "mean bond length": {"bar": "missed, with an error in a change of 2.7% among films, against a bar of 2% and 22% for predicting no change", "least_change_taken_as_resolved": "4%"}, "mean coordination number": {"bar": "missed, with an error in a change of 13% (15% among films), against a bar of 10% and 69% for predicting no change", "least_change_taken_as_resolved": "17%"}}}, "density_g_per_cm3": {"mean": 4.33, "standard_error": 0.04, "cells": 6}, "youngs_modulus_gpa": {"mean": 98.26, "standard_error": 3.366, "cells": 6}, "refractive_index": {"mean": 1.879, "standard_error": 0.016, "cells": 4}, "static_dielectric_constant": {"mean": 11.227, "standard_error": 0.356, "cells": 4}, "tauc_gap_ev": {"mean": 4.182, "standard_error": 0.074, "cells": 4}, "mean_coordination": {"mean": 5.038, "standard_error": 0.088, "cells": 6}, "mean_bond_length_angstrom": {"mean": 2.239, "standard_error": 0.018, "cells": 6}, "formation_energy_ev_per_atom": {"mean": -2.498, "standard_error": 0.004, "cells": 6}, "reuss_lower_bound_on_youngs_modulus_gpa": 91.585, "neighbours": {"Al": {"N": {"number": 1.77, "median_distance_angstrom": 1.863}, "O": {"number": 2.296, "median_distance_angstrom": 1.786}}, "Ba": {"N": {"number": 1.958, "median_distance_angstrom": 3.01}, "O": {"number": 5.375, "median_distance_angstrom": 2.816}}, "Hf": {"N": {"number": 2.625, "median_distance_angstrom": 2.197}, "O": {"number": 3.062, "median_distance_angstrom": 2.082}}, "N": {"Al": {"number": 2.008, "median_distance_angstrom": 1.863}, "Ba": {"number": 1.185, "median_distance_angstrom": 3.01}, "Hf": {"number": 0.353, "median_distance_angstrom": 2.197}, "Si": {"number": 0.739, "median_distance_angstrom": 1.718}}, "O": {"Al": {"number": 1.462, "median_distance_angstrom": 1.786}, "Ba": {"number": 1.825, "median_distance_angstrom": 2.816}, "Hf": {"number": 0.231, "median_distance_angstrom": 2.082}, "Si": {"number": 0.373, "median_distance_angstrom": 1.655}}, "Si": {"N": {"number": 2.095, "median_distance_angstrom": 1.718}, "O": {"number": 1.881, "median_distance_angstrom": 1.655}}}, "spectrum": {"note": "Near and below the gap it includes the defect states that so fast a quench leaves.", "photon_energy_ev": [3.2, 3.7, 4.2, 4.7, 5.2, 5.7, 6.2, 6.7, 7.2], "epsilon_2": [0.0, 0.006, 0.051, 0.197, 0.564, 1.032, 1.7, 2.153, 2.597]}, "notes_on_the_results": {"remarks": ["HSE06's highest filled and lowest empty levels at Γ, which may be a defect's, lie 3.69, 3.34, 3.78, 3.75 eV apart in the cells. It puts the six levels on each side of the gap 0.87 eV further apart, on average, than r²SCAN does.", "Tauc's line is fitted to the cells' mean r²SCAN spectrum of independent electrons, raised by that much, where α is 30,000 to 200,000 cm⁻¹. α first reaches 10,000 cm⁻¹ at 4.45 eV and 100,000 cm⁻¹ at 5.50 eV.", "The cells' own indices are 1.855, 1.924, 1.880, 1.856, and those cells' mean density is 4.338 g/cm³."]}, "run_times": ["melt and quench on the learned potential PET-MAD-S 1.6 (with VASP's single points, to correct its pressure), 6 runs (99 to 101 atoms): 6,414 to 12,144 s each on 4 vCPUs (AMD EPYC).", "r²SCAN+rVV10 relaxation in VASP, 6 runs (99 to 101 atoms): 313 to 875 s each on 16 vCPUs (AMD EPYC, Intel Xeon).", "r²SCAN response to a field in VASP, 4 runs (99 to 101 atoms): 806 to 2,356 s each on 16 vCPUs (AMD EPYC, Intel Xeon).", "r²SCAN+rVV10 force constants in VASP, 4 runs (99 to 101 atoms): 555 to 814 s each on 16 vCPUs (AMD EPYC).", "r²SCAN+rVV10 elastic constants in VASP, 6 runs (99 to 101 atoms): 643 to 1,382 s each on 16 vCPUs (AMD EPYC, Intel Xeon).", "HSE06 levels in VASP, 4 runs (99 to 101 atoms): 164 to 234 s each on 16 vCPUs (AMD EPYC).", "r²SCAN optical spectrum in VASP, 4 runs (99 to 101 atoms): 566 to 865 s each on 16 vCPUs (AMD EPYC, Intel Xeon)."]}